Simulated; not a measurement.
{"formula": "SnO", "space_group": "Cmce", "property": "relaxed structure and formation energy", "method": {"name": "r²SCAN+rVV10", "program": "our DFT code", "known_error": "On layered crystals in our tests, it missed measured formation enthalpies by 0.08 eV per atom and volumes by 1.9% on average. Its competing phases and elements may have used one too. Put on one zero, their energies agreed within 0.13 meV per atom in nine of ten, but about one magnetic run in fifty ended in another state."}, "notes": ["A learned potential took the relaxation's first steps, and DFT finished it. No distortion of lower symmetry was looked for, except any that an order of spins or orbitals brings, so the crystal may be unstable against one.", "The values with spin–orbit coupling rest on a further run, with no atom moved. All the others leave it out. In our tests on six compounds, our DFT code and VASP differed by 0.01 eV per atom on average in the coupling's effect on the formation energy.", "The hull is built from a list of measured and predicted phases of these elements, in the same method. Most of those were relaxed by a learned potential and then loosely by DFT, which in a few left the potential's cell as it was.", "The formation energy is relative to grey Sn and O₂ molecules.", "The gap in r²SCAN+rVV10 is typically 20 to 30% too narrow, by our tests."], "values": {"formation_energy_eV_per_atom": -1.274, "energy_above_hull_meV_per_atom": 191, "cohesive_energy_eV_per_atom": 4.43, "band_gap_eV": 1.64, "gap_is_direct": false, "least_direct_gap_eV": 2.05, "density_g_per_cm3": 6.33, "volume_Å3_per_atom": 17.66, "magnetic_order": "none", "formation_energy_with_spin_orbit_eV_per_atom": -1.262, "band_gap_with_spin_orbit_eV": 1.63, "least_direct_gap_with_spin_orbit_eV": 2.04, "dimensions_of_bonding": 2, "is_polar": false, "nearest_neighbours_Å": {"Sn–O": 2.14}, "neighbours": {"Sn": "4 O (1 at 2.14, 1 at 2.17 and 2 at 2.40 Å) [SnO₄, all to one side, with angles of 73, 78, 97 and 140°]", "O": "4 Sn (1 at 2.14, 1 at 2.17 and 2 at 2.40 Å)"}, "shortest_distances_of_other_pairs_Å": {"Sn–Sn": 3.34}, "lowest_mixture_of_other_formulas": [{"formula": "SnO2", "space_group": "P4_2/mnm", "share_of_atoms": 0.75, "formation_energy_eV_per_atom": -1.953, "structure_is_from": "the Materials Project"}, {"formula": "Sn", "share_of_atoms": 0.25}], "energy_above_that_mixture_meV_per_atom": 191}, "measured": ["Measured on SnO (P4/nmm): band gap 0.7 eV.", "Measured on SnO (P4/nmm): band gap 0.7 eV (indirect, approximate).", "Measured on SnO (P4/nmm): cohesive energy 837.1 kJ/mol (atomisation enthalpy at 298 K).", "Measured on SnO (P4/nmm): cohesive energy 833 kJ/mol (heats of formation).", "Measured on SnO (P4/nmm): cohesive energy 837.1 kJ/mol (enthalpy of atomisation at 298.15 K).", "Measured on SnO (cubic or tetragonal): density 6.446 g/cm³.", "Measured on SnO (tetragonal, P4/nmm): density 6.45 g/cm³ (298 K).", "Measured on SnO (tP4, P4/nmm): density 6.45 g/cm³.", "Measured on SnO (P4/nmm): formation enthalpy -281 kJ/mol (298 K).", "Measured on SnO (P4/nmm): formation enthalpy -285.8 kJ/mol (298 K).", "Measured on SnO (P4/nmm): formation enthalpy -1.481 eV/atom (298 K, Barin thermochemical tables).", "Measured on SnO (P4/nmm): smallest direct gap 2.27 eV.", "Measured on SnO (P4/nmm): volume 18.13 Å³/atom (296 K, diffraction).", "Measured on SnO (P4/nmm): volume 17.48 Å³/atom (diffraction)."], "structure": {"cell": {"a": 4.509, "b": 5.162, "c": 12.143}, "sites": [["Sn", "8f", 0, 0.1799, 0.1142], ["O", "8f", 0, 0.221, 0.9392]], "relaxed_in": "r²SCAN+rVV10", "before_relaxation": {"source": "a calculated one from the Materials Project", "space_group": "Cmc2_1", "cell": {"a": 4.509, "b": 5.566, "c": 12.174}, "sites": [["Sn", "4a", 0, 0.0278, 0], ["Sn", "4a", 0, 0.3764, 0.2291], ["O", "4a", 0, 0.0047, 0.6783], ["O", "4a", 0, 0.4073, 0.0504]]}}, "notes_on_the_results": {"notes": ["The crystal's relaxation began in space group Cmc2_1 with 8 atoms in the primitive cell, and ended within 0.03 Å of the higher symmetry of space group Cmce.", "Through its 4 O, Sn shares edges with 3 Sn, and corners with 6 Sn (Sn–O–Sn 97 to 140°).", "The strongest bonds, judged by their lengths, form layers, and the shortest contact between those is Sn–O at 3.98 Å.", "Another structure of this formula, a measured one (COD 1100021) in space group P4/nmm, lies 152 meV per atom below the crystal. That structure has a formation energy of −1.426 eV per atom and 17.2 Å³ per atom, and is listed with 4 atoms in its primitive cell. On its own mesh of k-points, that structure's gap is 0.1 eV in r²SCAN+rVV10 (a full calculation, which looks between those k-points, may find it up to 1 eV narrower, or closed).", "No moments survive from a start with parallel spins.", "The band gap is indirect, from Γ to a point near k = (0.37, 0.37, 0). The least direct gap lies at a point near k = (0.37, 0.38, 0.02). Here k is in the reciprocal axes of the conventional cell."]}, "run_times": {"relaxation_and_ground_state": ["Our DFT code, r²SCAN+rVV10 single point, 2 runs (8 atoms): 4 s (48 k-points) and 19 s (72 k-points, spin-polarised) on 4 vCPUs (Intel Xeon).", "Our DFT code, r²SCAN+rVV10 relaxation, 3 runs (8 atoms): from 8 s (72 k-points, 2 steps) to 24 s (256 k-points, 5 steps) on 4 vCPUs, summing to 46 s.", "Our DFT code, r²SCAN+rVV10 single point with band energies, 3 runs (8 atoms, 72 k-points): from 11 s (bands at 17 k-points) to 14 s (bands at 53 k-points) on 4 vCPUs (Intel Xeon), summing to 39 s.", "Our DFT code, r²SCAN+rVV10+SOC single point with band energies (8 atoms, 48 k-points, bands at 14 k-points): 15 s on 4 vCPUs (AMD EPYC 9R45).", "Together these used 8.2 vCPU-minutes."]}}